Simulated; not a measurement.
{"formula": "Ca2AuSb", "space_group": "Fm-3m", "property": "Mössbauer parameters", "of": {"nucleus": "197Au"}, "method": {"name": "r²SCAN+rVV10", "program": "dft", "known_error": "In our tests on ten salts, and no alloy, its splittings missed the measured ones by 0.4 mm/s on average, and by as much where they were small."}, "notes": ["The parameters are for atoms at rest. They are calculated with harder PAW data than usual. Velocities are for the γ ray of 77.3 keV.", "The line was fitted to shifts from −1.47 to +2.45 mm/s, so one outside that range may be further off.", "The values leave out spin–orbit coupling.", "The remaining notes are on the crystal's structure and ground state.", "The ground state's two gaps alone don't show whether spin–orbit coupling has inverted the bands.", "Without spin–orbit coupling, a narrow gap in r²SCAN+rVV10 of a compound of Sb, Te, Hg or Tl can be too wide as well as too narrow.", "With spin–orbit coupling a gap in r²SCAN+rVV10 is usually too narrow, unless the bands are inverted, so it needn't be nearer the real one than the gap without."], "structure": {"cell": {"a": 7.446}, "sites": [["Ca", "8c", 0.25, 0.25, 0.25], ["Au", "4a", 0, 0, 0], ["Sb", "4b", 0.5, 0.5, 0.5]], "relaxed_in": "r²SCAN+rVV10", "starting_structure": "a calculated one from the Open Quantum Materials Database"}, "values": {"sites": {"Au": {"isomer_shift_mm_per_s": null, "quadrupole_splitting_mm_per_s": 0}}}, "ground_state": {"method": "r²SCAN+rVV10", "program": "dft", "energy_above_hull_meV_per_atom": 43, "magnetic_order": "none"}, "notes_on_the_results": {"notes": ["At Au the isomer shift comes out as +7.57 mm/s.", "By Löwdin's projections, Au's d orbitals hold 9.76 electrons. These counts move charge from anions to cations, so they compare only between sites with like neighbours, and to about 0.03 electron.", "The isomer shift is against a source in Pt, from the density at the nucleus by a straight line that is fitted to the measured shifts of 12 sites. It misses those by nearly a fifth of their range, so the shift isn't given as a value.", "The remaining notes are on the crystal's structure and ground state.", "Another structure of this formula, one from our own calculations in space group P2_1/m, lies 42 meV per atom below the crystal."]}, "run_times": {"this_property": ["r²SCAN+rVV10 single point with electric field gradients (4 atoms, 7×7×7 k-mesh, 800 eV cutoff): 8 s on 4 vCPUs (AMD EPYC).", "r²SCAN+rVV10 single point (4 atoms, 7×7×7 k-mesh): 7 s on 4 vCPUs (AMD EPYC).", "Together these used 60 vCPU-seconds."]}}